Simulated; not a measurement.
{"formula": "Ni5O8", "space_group": "C2/m", "property": "band gap", "method": {"name": "HSE06, without phonons or spin–orbit coupling", "program": "dft", "known_error": "In our tests on 44 magnetic insulators of 3d metals, HSE06 missed the measured gap, mostly an edge of absorption, by 0.7 eV on average, and was usually too wide."}, "notes": ["HSE06's band edges were sought on its k-mesh, at points where the ground state's bands lie at or near their edges, and where its own levels pointed to a narrower gap. So a place that symmetry doesn't fix is usually taken from those bands, and is only rough.", "Coordinates of k are in the reciprocal axes of the conventional cell.", "The remaining notes are on the crystal's structure and ground state.", "r²SCAN+U can choose the wrong magnetic order, or give one to a crystal that really has none."], "structure": {"cell": {"a": 9.287, "b": 5.593, "c": 4.774, "beta": 97.24}, "sites": [["Ni", "2a", 0, 0, 0], ["Ni", "4h", 0, 0.252, 0.5], ["Ni", "4i", 0.2908, 0, 0.9367], ["O", "4i", 0.1034, 0, 0.354], ["O", "4i", 0.3897, 0, 0.6069], ["O", "8j", 0.1165, 0.2285, 0.8511]], "relaxed_in": "r²SCAN+U (U = 2.4 eV on Ni)", "starting_structure": "a guess, made by putting other elements into another crystal's structure, and relaxing or resizing it with learned potentials"}, "values": {"band_gap_eV": 2.13, "gap_type": "indirect", "valence_top_at": "Γ", "conduction_bottom_at": "near k = (0.68, 0, −0.43)", "least_direct_gap_eV": 2.33, "least_direct_gap_at": "near k = (0.37, 0.42, 0.26)", "sizes_of_the_largest_moments_within_atomic_spheres_μB": {"Ni": 1.65}}, "ground_state": {"method": "r²SCAN+U", "program": "dft", "energy_above_hull_meV_per_atom": 83, "band_gap_eV": 1.15, "magnetic_order": "antiferromagnetic"}, "run_times": {"this_property": ["HSE06 single point with band energies (13 atoms, 60 k-points, bands at 7 k-points, spin-polarised): 2.1 min on 16 vCPUs (AMD EPYC)."]}}